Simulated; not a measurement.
{"formula": "Rb2BiCu3F12", "space_group": "C2/m", "property": "relaxed structure and formation energy", "method": {"name": "r²SCAN+U (U = 3 eV on Cu)", "program": "dft", "known_error": "On oxides, oxysalts and halides of mono- and divalent Cu in our tests, each left out of the fit of its elements' energies, it missed measured formation enthalpies by 0.02 eV per atom on average. Its competing phases and elements may have used any of our builds. Put on one zero, their energies agreed within 0.13 meV per atom in nine of ten, but about one magnetic run in fifty ended in another state."}, "notes": ["A learned potential took the relaxation's first steps, and DFT finished it. No distortion of lower symmetry was looked for, except any that an order of spins or orbitals brings, so the crystal may be unstable against one.", "The values with spin–orbit coupling rest on a further run, with no atom moved and the spins started along c. All the others leave it out. In our tests on four compounds of Pb, formation energies lay 0.12 eV per atom below measured enthalpies on average without the coupling, and 0.03 below with it.", "The hull is built from a list of measured and predicted phases of these elements, in the same method. Most of those were relaxed by a learned potential and then loosely by DFT, which in a few left the potential's cell as it was.", "The energies of the metals with a U, and of O₂, F₂ and Cl₂, each have a shift that is fitted to measured formation enthalpies.", "A label such as Cu1 counts that element's sites, in the structure's order.", "The formation energy is relative to bcc Rb, rhombohedral Bi, Cu's fitted energy and F₂'s fitted energy.", "Our list of phases has no other structure of this formula, so none was compared.", "Its gap is called direct or indirect in the zone of the magnetic cell, which is twice as large as the crystal's primitive cell and folds its bands.", "In our tests on five chlorides and bromides, the gap in r²SCAN with a U was up to 1.5 eV too narrow. We have tested no fluoride, whose gap may be several eV too narrow.", "r²SCAN+U can choose the wrong magnetic order, or give one to a crystal that really has none.", "Where Cu is beyond divalent, the gap and the moments can be false: r²SCAN with a U gave both to LaCuO₃, whose films are paramagnetic metals (Wang et al., arXiv:2504.07369, 2025).", "With a U, an order of the d orbitals can distort a crystal far more than it really does."], "caution": "Some of these results are doubtful; see the notes after them.", "values": {"formation_energy_eV_per_atom": -2.271, "energy_above_hull_meV_per_atom": 30, "band_gap_eV": 1.74, "gap_is_direct": false, "least_direct_gap_eV": 1.75, "density_g_per_cm3": 4.9, "volume_Å3_per_atom": 15.05, "magnetic_order": "antiferromagnetic", "kind_of_order_is_decided_in_this_method": true, "net_moment_μB_per_formula_unit": 0.0, "formation_energy_with_spin_orbit_eV_per_atom": -2.237, "band_gap_with_spin_orbit_eV": 1.73, "dimensions_of_bonding": 3, "is_polar": false, "nearest_neighbours_Å": {"Cu–F": 1.89, "Bi–F": 2.34, "Rb–F": 2.75}, "neighbours": {"Rb": "8 F at 2.75 to 3.03 Å", "Bi": "8 F (4 at 2.34 and 4 at 2.40 Å) [BiF₈ cube]", "Cu1": "6 F at 1.89 Å [CuF₆ octahedron, angles 84 to 96°]", "Cu2": "6 F (2 at 1.91, 2 at 1.93 and 2 at 2.44 Å) [CuF₆ octahedron, uneven bonds, angles 75 to 105°]", "F1": "3 Cu (1 at 1.89 and 2 at 2.44 Å) and 1 Rb at 3.03 Å", "F2": "2 Cu at 1.93 Å (120° apart) and 1 Rb at 2.83 Å", "F3": "1 Cu at 1.89 Å, 1 Bi at 2.40 Å (Cu–F–Bi 105°) and 1 Rb at 2.75 Å", "F4": "1 Cu at 1.91 Å, 1 Bi at 2.34 Å (Cu–F–Bi 126°) and 2 Rb at 2.82 and 3.01 Å"}, "shortest_distances_of_other_pairs_Å": {"Cu–Cu": 3.34, "Bi–Cu": 3.4, "Rb–Cu": 3.76, "Rb–Rb": 3.87}, "lowest_mixture_of_other_formulas": [{"formula": "RbCuF3", "space_group": "I4/mcm", "share_of_atoms": 0.37, "formation_energy_eV_per_atom": -2.406, "structure_is_from": "the Materials Project"}, {"formula": "CuF2", "space_group": "P2_1/c", "share_of_atoms": 0.278, "formation_energy_eV_per_atom": -1.878, "structure_is_from": "the Materials Project"}, {"formula": "RbBiF6", "space_group": "R-3", "share_of_atoms": 0.222, "formation_energy_eV_per_atom": -2.415, "structure_is_from": "the Materials Project"}, {"formula": "RbBi3F10", "space_group": "Fm-3m", "share_of_atoms": 0.13, "formation_energy_eV_per_atom": -2.713, "structure_is_from": "the Materials Project"}], "energy_above_that_mixture_meV_per_atom": 30}, "structure": {"cell": {"a": 13.671, "b": 6.672, "c": 6.807, "beta": 119.27}, "sites": [["Rb", "4i", 0.3305, 0, 0.553], ["Bi", "2a", 0, 0, 0], ["Cu", "2c", 0, 0, 0.5], ["Cu", "4e", 0.25, 0.25, 0], ["F", "4i", 0.1559, 0, 0.7045], ["F", "4i", 0.3241, 0, 0.131], ["F", "8j", 0.018, 0.1902, 0.3148], ["F", "8j", 0.1576, 0.209, 0.1352]], "relaxed_in": "r²SCAN+U (U = 3 eV on Cu)", "before_relaxation": {"source": "a calculated one from the Alexandria database", "space_group": "R-3m", "cell": {"a": 7.51, "c": 17.796}, "sites": [["Rb", "6c", 0, 0, 0.3885], ["Bi", "3a", 0, 0, 0], ["Cu", "9d", 0.5, 0, 0.5], ["F", "18h", 0.1283, 0.8717, 0.1644], ["F", "18h", 0.1614, 0.8386, 0.9455]]}}, "notes_on_the_results": {"notes": ["The crystal's relaxation began in space group R-3m with 18 atoms in the primitive cell, and didn't keep that symmetry.", "Through its 8 F, Bi shares edges with 2 Cu, and corners with 4 Cu. Through its 6 F, Cu1 shares edges with 2 Bi, and corners with 4 Cu (Cu–F–Cu 124°). Through its 6 F, Cu2 shares edges with 2 Cu, and corners with 2 Bi and 2 Cu (Cu–F–Cu 124°). That count leaves out Rb.", "Occupations of the d shells' natural orbitals, out of 1 for each spin, with U = 3 eV on Cu: Cu1, majority 0.99 × 5 and minority 0.99 × 3, 0.45, 0.39; Cu2, majority 1.00 × 2, 0.99 × 3 and minority 1.00 × 2, 0.99, 0.98, 0.22.", "The electrons with a U may settle in several states, and this is the lowest that a search found in this cell. The orbitals with a U have less symmetry than the starting structure, and the atoms were free to follow."]}, "run_times": {"relaxation_and_ground_state": ["The learned potential PET-MAD, first guess at the structure, which DFT may not use (18 atoms): 9 s on 4 vCPUs (AMD EPYC).", "r²SCAN+U single point, 11 runs (18 atoms, spin-polarised): from 18 s (3×3×3 k-mesh, light settings) to 59 s (48 k-points) on 4 vCPUs (Intel Xeon), summing to 5.1 min.", "r²SCAN+U single point, 19 runs (spin-polarised): from 5 s (36 atoms, 15 k-points, light settings) to 97 s (36 atoms, 32 k-points, light settings) on 16 vCPUs, summing to 7.7 min.", "r²SCAN+U search for the lowest filling of the orbitals, 3 runs (spin-polarised, light settings): from 31 s (36 atoms, 9 k-points) to 11 min (18 atoms, 2×2×2 k-mesh) on 4 vCPUs (Intel Xeon), summing to 17 min.", "r²SCAN+U relaxation, 3 runs (18 atoms, spin-polarised): from 14 s (32 k-points, 2 steps) to 30 s (48 k-points, 25 steps) on 16 vCPUs, summing to 73 s.", "r²SCAN+U single point, 2 runs (18 atoms, light settings): 21 s (3×3×3 k-mesh) and 3.3 min (4×4×4 k-mesh, spin-polarised) on 4 vCPUs (Intel Xeon).", "r²SCAN+U single point with band energies, 3 runs (36 atoms, spin-polarised): from 10 s (12 k-points, bands at 12 k-points) to 29 s (81 k-points, bands at 27 k-points) on 16 vCPUs (AMD EPYC), summing to 68 s.", "r²SCAN+U+SOC single point with band energies (36 atoms, 12 k-points, bands at 12 k-points): 1.9 min on 16 vCPUs (Intel Xeon).", "Together these used 4.9 vCPU-hours."]}}